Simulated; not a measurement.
{"property": "core-level binding energies and their shifts (XPS)", "surface": "α-cristobalite SiO₂(101) with 4.9 single silanols per nm²", "species": "PF5 (phosphorus pentafluoride), adsorbed whole. Its P is bonded to 1 O of the surface. It accepts 1 hydrogen bond.", "structure_from": "r²SCAN+rVV10 in our DFT code relaxed it, after a search with a learned potential. It's the lowest structure found in which the adsorbate stays whole, but the search also met a lower product of a reaction. In that functional it lies at -0.60 eV from the clean slab and the free adsorbate.", "series": ["Core levels after adsorption of fluorinating gases on α-cristobalite SiO₂(101) with 4.9 single silanols per nm², changing the gas", "Core levels after adsorption of compounds of P on α-cristobalite SiO₂(101) with 4.9 single silanols per nm², changing the ligands", "Core levels after adsorption of the compounds MF5 on α-cristobalite SiO₂(101) with 4.9 single silanols per nm², changing the central atom M", "Core levels after adsorption of PF5 on the metals, nitrides and oxides that meet in selective deposition, changing the surface"], "slab": "The slab was cut from the bulk crystal, with two sheets of tetrahedra. Its lowest layers are held at the bulk's places, and their cut bonds are capped with H. Its top was annealed with the learned potential PET-MAD-S 1.6, and r²SCAN+rVV10 then chose among several forms. Here its cell has 64 O, 32 Si, 16 H, P and 5 F in all, on 1.63 nm², which makes 0.61 of the added species per nm².", "definition": "A binding energy is the energy that takes one electron out of that atom's core shell, with the other electrons relaxed and the nuclei held, as in the main line of an X-ray photoelectron spectrum (XPS). It counts from the clean face's vacuum level, with the substrate's own lines held where they are on the clean face, as spectra are aligned in practice. A measured spectrum counts from the sample's Fermi level, and so lies several eV lower, so it's the distances between the lines here, the substrate's included, that compare with one. A shift is this line less the other, so that a positive one is a higher binding energy. Its initial-state part is the change in the depth of the shell's Kohn–Sham level without a hole, and its final-state part is the rest, which is negative where the hole is better screened. Satellites, multiplets and vibrations are left out.", "method": "Plane-wave PAW DFT in VASP 6.6.1, in r²SCAN, HSE06 and PBEsol, all on that one structure, with a cutoff of 450 eV, real-space projectors, Gaussian smearing of 0.05 eV, the Γ point, and the Coulomb kernel cut off across the vacuum. The PAW files are O, Si_GW, H, P_GW and F. Each energy is the difference of two self-consistent total energies, with and without the hole (ΔSCF). The hole is spherical and has no spin, and the rest of the core is frozen. The runs have no spin. The electron leaves the slab. Our own classical correction turns the thin slab, with a hole in every cell, into a thick solid with one hole. It treats the hole as a charge in a layered dielectric (after Komsa and Pasquarello, Phys. Rev. Lett. 110, 095505, 2013), whose permittivity is the slab's own answer to a field in r²SCAN. With a hole the bands' fillings are held, with few or no empty bands, so VASP's warnings of too few bands and of their order are expected. The energy is minimised until a step gains under 3 meV, or for at most 16 steps (twice, if those still gain over 30), in PBEsol from the ground state's orbitals, and then in each other functional from the last one's. That aims at the state which grows out of the ground state, though where the hole pulls an empty level down, electrons can drift into it. Charges are Bader's, from critic2, and count the hole's own. They're only a rough guide to a shift, since a hole makes its atom's basin swell, and the border between two atoms of one element moves easily. So a species' gain of Bader electrons overstates what the hole draws from the slab, most of all where its atom is bonded to the surface. A bond here is a distance within about 0.4 Å of the sum of two covalent radii.", "scale": "The calculation gives only differences, so each functional is made to match one measured line of each element, which no shift depends on: P 2p3/2 at 137.04 eV in PH3 gas (our estimate from the 136.87 eV of Perry et al., 1974, on a later calibration); F 1s at 694.31 eV in HF gas (as given by Beach, 1985); O 1s at 539.9 eV in H2O gas (as given by Ozaki et al., 2016); Si 2p3/2 at 107.1 eV in SiH4 gas (our estimate from the 107.3 eV that Ozaki et al., 2016 give for Si 2p, which we take for the doublet's centre).", "known_errors": "Our lab check was on OH, water and small molecules on oxides, half of them on TiO₂. r²SCAN missed 14 measured shifts between two lines of one element in one sample by 0.30 eV on average, or 11% of their mean size (HSE06 by 0.31 eV and PBEsol by 0.29 eV), and by 1.1 at most, and had the right sign in 14 of the 14 of 0.2 eV or more. It missed 4 distances between lines of unlike elements by 0.34 eV on average, or 0.16% (HSE06 by 0.26 eV and PBEsol by 0.53 eV), and by 0.5 at most. That met our own marks. It had no case like this one, with such a species on this sort of substrate, so these values' errors may be larger. On the molecules by which we chose the PAW files, r²SCAN's shifts differed on average from those of all-electron PySCF, whose whole core relaxes, by 0.25 eV for P (7%; 6 molecules; 0.10 eV in the final-state part alone), 0.03 eV for F (3%; 8 molecules; 0.01 eV in the final-state part alone), 0.03 eV for O (2%; 8 molecules; 0.05 eV in the final-state part alone) and 0.18 eV for Si (7%; 6 molecules; 0.11 eV in the final-state part alone). In tests on a few insulators and semiconductors, a line moved by 0.03 eV on average and 0.16 at most with the holes twice as far apart, at the same coverage (21 holes, in PBEsol); by 0.03 eV on average and 0.10 at most with a thicker slab (9 holes, in PBEsol); by 0.01 eV on average and 0.08 at most with a finer k-mesh (15 holes, in PBEsol); by 0.03 eV on average and 0.13 at most with a cutoff of 600 eV and exact projectors (9 holes, in r²SCAN). Between our thin slabs of one compound, the distance of the substrate's own lines from each other varies by up to about 0.4 eV (0.7 in SrTiO₃). No shift of a surface species from a free molecule was checked against measurements, and such a one also has the error of the face's vacuum level. The lines are for this coverage, and include the field of the species in the other cells. In three PBEsol tests outside metals, a quarter of the coverage moved a line by 0.14 to 0.37 eV, or 14 to 27% of the species' change to the vacuum level. A line also depends on its structure: bonds 0.02 Å shorter moved one molecule's Hf 4f by 0.22 eV.", "substrate": {"about": "Its own lines are of a hole on one atom near the clean slab's middle, which is only 4 Å under its outermost atoms, moved by their initial-state shifts to the mean of that element's atoms there.", "binding_energy_eV": {"Si 2p3/2": {"r²SCAN": 108.64, "HSE06": 108.69, "PBEsol": 108.4}, "O 1s": {"r²SCAN": 537.97, "HSE06": 537.95, "PBEsol": 537.94}}, "electronic_permittivity_in_the_slab's_middle_in_r²SCAN": 2.2, "change_of_the_vacuum_level_from_the_clean_face's_in_r²SCAN_eV": 0.47}, "lines": [{"line": "P 2p3/2", "atom": "P1", "which_is": "P in PF5, bonded to 5 F, and to O of the surface", "atoms_like_it_with_itself": 1, "bond_lengths_ang": {"F": [1.55, 1.58, 1.58, 1.6, 1.62], "surface O": [1.97]}, "height_over_the_clean_face's_outermost_heavy_atom_ang": 1.8, "binding_energy_eV": {"r²SCAN": 142.61, "HSE06": 142.81, "PBEsol": 142.1}, "shifts": [{"from": "free PF5's P bonded to 5 F", "eV": {"r²SCAN": -1.89, "HSE06": -1.87, "PBEsol": -1.91}, "initial-state_part_in_r²SCAN_eV": -0.73, "final-state_part_in_r²SCAN_eV": -1.16}], "in_r²SCAN": {"bader_charge_without_and_with_the_hole_e": [3.86, 3.67], "species'_gain_of_bader_electrons_with_the_hole": 0.26, "correction_for_the_hole's_images_already_included_eV": 2.24}}, {"line": "F 1s", "atom": "F2", "which_is": "F in PF5, bonded to P", "atoms_like_it_with_itself": 5, "bond_lengths_ang": {"P": [1.55]}, "height_over_the_clean_face's_outermost_heavy_atom_ang": 3.2, "binding_energy_eV": {"r²SCAN": 693.08, "HSE06": 693.06, "PBEsol": 692.98}, "shifts": [{"from": "free PF5's F bonded to P (the mean of 5 such atoms, at 694.83 eV in r²SCAN, which lie from 694.15 to 695.28)", "eV": {"r²SCAN": -1.74, "HSE06": -1.75, "PBEsol": -1.77}, "initial-state_part_in_r²SCAN_eV": -1.13, "final-state_part_in_r²SCAN_eV": -0.61}], "in_r²SCAN": {"bader_charge_without_and_with_the_hole_e": [-0.8, 0.01], "species'_gain_of_bader_electrons_with_the_hole": 0.07, "range_of_the_like_atoms'_initial-state_shifts_from_this_one_eV": [-0.18, 0.09], "correction_for_the_hole's_images_already_included_eV": 2.36}}, {"line": "O 1s", "atom": "O3", "which_is": "surface O bonded to H and Si, and to P of the species", "atoms_like_it_with_itself": 1, "bond_lengths_ang": {"H": [0.98], "Si": [1.68], "species P": [1.97]}, "hydrogen_bonds": ["donated to O, 2.07 Å from the H"], "height_over_the_clean_face's_outermost_heavy_atom_ang": 0.0, "binding_energy_eV": {"r²SCAN": 539.87, "HSE06": 539.88, "PBEsol": 539.75}, "shifts": [{"from": "the substrate's own line", "eV": {"r²SCAN": 1.89, "HSE06": 1.93, "PBEsol": 1.81}, "initial-state_part_in_r²SCAN_eV": 1.68, "final-state_part_in_r²SCAN_eV": 0.21}], "in_r²SCAN": {"bader_charge_without_and_with_the_hole_e": [-1.48, -0.93], "correction_for_the_hole's_images_already_included_eV": 2.07}}], "agreement_of_the_functionals": {"shifts_whose_sign_they_agree_on": 3, "shifts_whose_sign_they_disagree_on": 0, "their_mean_span": "0.06 eV, or 3% of the shifts' mean size"}, "clean_face's_top_atoms'_binding_energies_in_r²SCAN_eV": ["O bonded to H and Si, 0.3 Å deep: 538.52", "O bonded to 2 Si, 1.3 Å deep: 538.13", "O bonded to 2 Si, 1.9 Å deep: 538.04", "O bonded to 2 Si, 2.9 Å deep: 537.98"], "structure": {"about": "In Å, with z along the outward normal. The atoms with lines are numbered, and the rest of the species and the slab's nearest atoms follow.", "cell_ang": [[12.857, 0.0, 0.0], [-2.052, 12.692, 0.0], [0.0, 0.0, 22.0]], "atoms": ["P1 0.00 0.00 0.00", "F2 -0.42 0.37 1.45", "O3 0.49 -0.51 -1.84", "F -1.20 -1.07 -0.21", "F 0.95 -1.20 0.40", "F 1.22 0.99 -0.09", "F -0.93 1.10 -0.70", "H 0.55 -1.48 -1.92", "Si 0.69 0.37 -3.26", "H -2.57 -0.82 -1.44", "H -2.77 2.28 -1.34", "O 0.87 -0.78 -4.37", "O -0.65 1.20 -3.55", "O 1.95 1.35 -3.13", "O -3.17 -0.53 -2.13", "O 0.77 -3.52 -2.20", "O -3.38 2.93 -1.71", "H 1.60 -3.64 -1.73", "O 3.06 -1.93 -3.56", "Si 1.93 -1.96 -4.71"]}, "run_times": ["the ground state of a slab in VASP, in PBEsol and then r²SCAN and then HSE06, with its answer to a field (118 atoms): 1,138 s on 16 vCPUs (Intel Xeon).", "a core hole of a slab in VASP, in PBEsol and then r²SCAN and then HSE06, 3 runs (118 atoms): 650 to 1,006 s each on 16 vCPUs (AMD EPYC, Intel Xeon)."]}